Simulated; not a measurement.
{"fragment": "HCl", "formula": "HCl", "covered_by": "Cl*, 14 in the cell, or 9.1 a nm²", "face": "NbSi₂(10-12)", "about": "Part of a network of reactions for the thermal atomic layer deposition of NbSi2 on itself. The slab was cut from the crystal at rev-vdW-DF2's lattice (a = 4.810, c = 6.607 Å), and is 7.6 Å thick, with its lowest 52% of atoms held and Si outermost. In rev-vdW-DF2 it had the lowest surface energy, by only 1 to 3%, of 24 endings of 6 low-index faces that aren't polar, each in its smallest cell, at chemical potentials midway between those of the film's equilibria with its two neighbouring solids. In rev-vdW-DF2's tests of this slab with Cl, CO and an adatom, a finer k-mesh than the energies' moved an energy of adsorption by up to 0.006 eV (0.5%), a wider cell (where the site was the same) by 0.01 eV (1.0%), and more held layers by 0.03 eV (2.5%), where the percentages are of those energies' mean size.", "method": "Plane-wave PAW DFT in our DFT code. rev-vdW-DF2 made the structures and vibrations, from starts that learned potentials proposed, and r²SCAN+rVV10, optB88-vdW and RPBE are single points on those structures. optB88-vdW is close kin to rev-vdW-DF2, so their agreement shows little. RPBE has no dispersion, so it binds large fragments too weakly, to the slab and to each other. A star marks what is adsorbed. Energies are electronic, with no zero-point energy unless they say so. PET-MAD ran with D3 dispersion. The slab is Nb27Si60, with its lowest 45 atoms held, in a cell of 1.53 nm² by 25 Å, with a dipole correction. Its k-mesh is 2×2 shifted for structures and 3×3 shifted for energies, which are extrapolated from a Gaussian smearing of 0.2 eV. Each energy had a search for lower electronic states. rev-vdW-DF2's also tested for a magnet, and the other methods have spin only where it found one. In a bond or a structure the slab's atoms are marked (s) and the layer's (l), and z is from the slab's highest atom under the layer alone. Atoms count as bonded within 1.22 times the sum of their covalent radii plus 0.1 Å, and hollows of different stacking aren't told apart. Wavenumbers are with the slab held still, so by the reduced mass the stretch of a bond to one of its atoms is too low, by up to about half where that atom is much the lighter. The layer is held still too, so the stretch of a heavy atom's bond to one of its light atoms can be several times too low. The layer's copies are spectators, and whatever the equation names is added to them. Every structure has that same count, which stay whole on the slab but are arranged anew, and its energy is taken against the layer alone, as its own search arranged it, which needn't be the lowest way. What is added can squeeze the spectators into the rest of a small cell, which can cost more than on a wide face at this coverage. Only a metal atom that is added, bare or in a complex, may bond to spectators, and not if one of its ligands is their like. Any other bond to one counts as another species, and so as another step. Whether such a layer would form, or last at a process's temperature, isn't tested here.", "the_layer_alone_in_rev-vdW-DF2": {"copies_by_their_bonds": {"Cl to 1 Nb and 1 Si": 9, "Cl to 1 Si": 4, "Cl to 2 Nb": 1}, "it_rebuilds_the_face": "It moves atoms of the slab by up to about 1.6 Å."}, "known_errors": ["Against 9 binding energies of H, O and small molecules on Ru, Rh and Ir, derived from measurements, the mean absolute error was 0.33 eV (29% of the mean size) in rev-vdW-DF2, 0.49 (43%) in r²SCAN+rVV10, 0.33 (29%) in optB88-vdW and 0.29 (25%) in RPBE. In rev-vdW-DF2, all of them were too strong. RPBE's error is mostly that of NH₃ and two alkanes, which it binds too weakly or not at all. In rev-vdW-DF2, 7 differences between them of over 0.2 eV (0.61 on average) were 25% off, and 100% had the right sign. So rev-vdW-DF2 missed our pass mark (0.2 eV and 25%, with differences under 50% off and 85% right in sign). Trends between faces are barely tested. No measured case had a halogen, a precursor or a large ligand, or was on Mo or a compound.", "That check is of clean faces. Among spectators only two values were checked, water's binding among O on Ru and CO's barrier to burning among O on Rh (with 0.44 of a layer, against the measured 0.5), and the mean absolute error was 0.18 eV (20% of the mean size) in rev-vdW-DF2, 0.33 (37%) in r²SCAN+rVV10, 0.18 (21%) in optB88-vdW and 0.27 (30%) in RPBE. These are too few for a pass.", "A lower arrangement may exist. A fragment that is no step's reactant has seldom had such a start.", "Of 161 random states and tops on covered faces, a search twice as long from another seed found one lower by over 0.1 eV for 29 (18%), by 1.12 eV at most, and only a higher one for 25. It found one for 1 of the 2 that had none.", "In 14 random cases with no spin in the narrower cells, VASP's r²SCAN+rVV10 gave the saddles' heights over their two ends within 0.008 eV of this program's on average (1.0% of their mean size), and 0.04 eV at worst."], "search": "The learned potential PET-MAD relaxed 118 starts, and then 64 changes to the lowest. Some were set aside, as it bonded to a spectator (17 starts); it broke up (5 starts); a spectator rose out of contact with the slab (2 starts). Another learned potential relaxed the lowest again. DFT relaxed 5 of the proposed structures. The given state is from one that was taken from the path of a step.", "reaction": "HCl(g) → HCl*", "its_energy_eV": {"covered": {"rev-vdW-DF2": -0.16, "r²SCAN+rVV10": -0.18, "optB88-vdW": -0.2, "RPBE": 0.02, "range": "0.22 eV, 157% of their mean size (0.04 eV without RPBE)", "signs": "too near zero to tell"}, "clean": {"rev-vdW-DF2": -0.23, "r²SCAN+rVV10": -0.23, "optB88-vdW": -0.27, "RPBE": 0.02}}, "rise_from_the_clean_face_eV": {"rev-vdW-DF2": 0.07, "r²SCAN+rVV10": 0.05, "optB88-vdW": 0.07, "RPBE": 0.0, "range": "0.07 eV, of values near zero (0.02 eV without RPBE)", "signs": "too near zero to tell"}, "in_rev-vdW-DF2": {"bonded": "it lies clear of the slab", "bonded_on_the_clean_face": "no bond to the slab", "bonds_to_the_slab_Å": "none, and the nearest contact is 3.98 Å", "own_bonds_Å": {"Cl1–H2": 1.3}, "bader_charge_e": -0.01, "bader_charges_e": {"Cl1": -0.3, "H2": 0.29}, "work_function_eV": {"the_layer_alone": 5.41, "with_it": 5.67}, "wavenumbers_cm-1": "28 34 54 218 239 2755", "to_the_nearest_spectators_Å": ["H2–Cl(l) 2.50", "Cl1–Cl(l) 3.66", "Cl1–Cl(l) 3.85"], "structure_Å": "Cl1 0.00 0.00 4.37; H2 -0.25 -0.73 3.33; Cl(l) -0.62 -2.55 1.65; Cl(l) -1.79 1.38 1.50; Cl(l) 2.97 -0.27 1.94"}, "notes_on_the_results": {"doubts": ["HCl*, with the layer, moves an atom of the slab by about 1.35 Å, so it doesn't simply lie on the face as that was cut."]}, "run_times": ["a search for a fragment's layers with the learned potential PET-MAD (107 atoms): 3,596 s on 16 vCPUs (AMD EPYC).", "anneals by molecular dynamics, and relaxations with a learned potential, and not DFT (101 atoms): 86 s on one shared H100.", "relaxations with a learned potential, and not DFT, 2 runs (101 to 103 atoms): 1 s each on one shared H100.", "rev-vdW-DF2 relaxation of a slab in our DFT code, 10 runs (101 to 103 atoms): 80 to 378 s each on 16 vCPUs (AMD EPYC, Intel Xeon).", "rev-vdW-DF2 single point on a slab in our DFT code, with a search for lower electronic states, 6 runs (101 to 103 atoms): 27 to 543 s each on 16 vCPUs (AMD EPYC, Intel Xeon).", "a search for a fragment's poses with the learned potential PET-MAD (89 atoms): 146 s on 16 vCPUs (AMD EPYC).", "a search for a fragment's poses among spectators with the learned potential PET-MAD (103 atoms): 617 s on 16 vCPUs (AMD EPYC).", "r²SCAN+rVV10 single point on a slab in our DFT code, with a search for lower electronic states, 3 runs (101 to 103 atoms): 150 to 403 s each on 16 vCPUs (AMD EPYC, Intel Xeon).", "optB88-vdW single point on a slab in our DFT code, with a search for lower electronic states, 3 runs (101 to 103 atoms): 52 to 88 s each on 16 vCPUs (AMD EPYC, Intel Xeon).", "RPBE single point on a slab in our DFT code, with a search for lower electronic states, 3 runs (101 to 103 atoms): 27 to 107 s each on 16 vCPUs (AMD EPYC, Intel Xeon).", "rev-vdW-DF2 force constants of an adsorbate by finite differences in our DFT code (103 atoms): 247 s on 16 vCPUs (Intel Xeon)."]}